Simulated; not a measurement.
{"formula": "Mn2PdZn9", "space_group": "C2/m", "property": "altermagnetism and spin splitting", "method": {"name": "r²SCAN", "program": "dft", "known_error": "Its classing of a given order agreed with a second analysis for all 137 antiferromagnets in our tests, so it is as sure as the calculated order and structure."}, "notes": ["The remaining notes are on the crystal's structure and ground state.", "r²SCAN can give a metal moments that are too large, or that the real one lacks, and can choose the wrong order."], "structure": {"cell": {"a": 11.594, "b": 3.719, "c": 8.683, "beta": 115.75}, "sites": [["Mn", "4i", 0.0798, 0, 0.7416], ["Pd", "2a", 0, 0, 0], ["Zn", "2d", 0, 0.5, 0.5], ["Zn", "4i", 0.1671, 0, 0.5023], ["Zn", "4i", 0.2465, 0, 0.2453], ["Zn", "4i", 0.3337, 0, 0.0059], ["Zn", "4i", 0.4157, 0, 0.7519]], "relaxed_in": "r²SCAN", "starting_structure": "a calculated one from the Alexandria database"}, "values": {"is_altermagnet": false, "largest_spin_moment_within_a_sphere_μB": 3.71}, "ground_state": {"method": "r²SCAN", "program": "dft", "energy_above_hull_meV_per_atom": 49, "magnetic_order": "antiferromagnetic"}, "notes_on_the_results": {"notes": ["In the calculated order, spins are parallel out to 3.72 Å, and opposed in all of the Mn–Mn pairs at 3.78 Å and in all at 4.88 Å. The real crystal's pattern can be another.", "It isn't an altermagnet, since an inversion takes one spin's atoms to the other's, which makes the two spins' bands the same at every k-point. None of the orders that were searched is one."]}}